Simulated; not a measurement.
{"fragment": "CH3CHCHCH2", "formula": "C4H7", "face": "Rh(211)", "about": "Part of a network of reactions for the thermal atomic layer deposition of Rh on itself. The slab was cut from the crystal at rev-vdW-DF2's lattice (a = 3.811 Å), and is 8.4 Å thick, with its lowest 50% of atoms held. It has (111) terraces three atoms wide, between (100) steps. In rev-vdW-DF2's tests of this slab with Cl, CO and an adatom, a finer k-mesh than the energies' moved an energy of adsorption by up to 0.02 eV (1.3%), a wider cell (where the site was the same) by 0.006 eV (0.4%), and more held layers by 0.03 eV (1.7%), where the percentages are of those energies' mean size. The clean slab has no moment in rev-vdW-DF2, but r²SCAN+rVV10 has a magnetic state that is 2 meV an atom lower, which isn't used.", "method": "Plane-wave PAW DFT. rev-vdW-DF2 made the structures and vibrations, from starts that learned potentials proposed, and r²SCAN+rVV10, optB88-vdW and RPBE are single points on those structures. optB88-vdW is close kin to rev-vdW-DF2, so their agreement shows little, and RPBE has no dispersion, so it binds large fragments too weakly. A star marks what is adsorbed. Each fragment is alone in its cell on a clean face, where a film that grows is crowded and rough. Energies are electronic, with no zero-point energy unless they say so. The slab is Rh72, with its lowest 36 atoms held, in a cell of 1.07 nm² by 25 Å, with a dipole correction. Its k-mesh is 2×2 shifted for structures and 3×3 for energies, which are extrapolated from a Gaussian smearing of 0.2 eV. Each energy had a search for lower electronic states. rev-vdW-DF2's also tested for a magnet, and the other methods have spin only where it found one. Free molecules and solids were relaxed in rev-vdW-DF2 too, in cells and meshes of their own, and each method has one cutoff for them and the slab. Atoms count as bonded within 1.22 times the sum of their covalent radii plus 0.1 Å, and hollows of different stacking aren't told apart. Wavenumbers are with the slab held still, so by the reduced mass the stretch of a bond to one of its atoms is too low, by up to about half where that atom is much the lighter.", "search": "The learned potential PET-MAD relaxed 112 starts, which were made by docking it at random sites. It then tried 64 changes to the lowest. Another learned potential relaxed 144 more starts. DFT relaxed 5 of the proposed structures.", "known_errors": ["Against 9 binding energies of H, O and small molecules on Ru, Rh and Ir, derived from measurements, the mean absolute error was 0.33 eV (29% of the mean size) in rev-vdW-DF2, 0.49 (43%) in r²SCAN+rVV10, 0.33 (29%) in optB88-vdW and 0.29 (25%) in RPBE. In rev-vdW-DF2, all of them were too strong. RPBE's error is mostly that of NH₃ and two alkanes, which it binds too weakly or not at all. In rev-vdW-DF2, 7 differences between them of over 0.2 eV (0.61 on average) were 25% off, and 100% had the right sign. So rev-vdW-DF2 missed our pass mark (0.2 eV and 25%, with differences under 50% off and 85% right in sign). Trends between faces are barely tested. No measured case had a halogen, a precursor or a large ligand, or was on Mo or a compound.", "A random 75 early fragments were searched again, about three times as hard and from another seed. In rev-vdW-DF2 that found a state over 0.1 eV lower (3% of a mean formation energy) in 6 of them, by at most 0.8 eV. The larger ones among them had had about 50 to 65 starts on PET-MAD, where later ones have 112."], "formation_energy_eV": {"reaction": "4 CH4(g) → CH3CHCHCH2* + 4.5 H2(g)", "rev-vdW-DF2": 1.69, "r²SCAN+rVV10": 1.84, "optB88-vdW": 1.68, "RPBE": 3.12, "range": "1.44 eV, 69% of their mean size (0.16 eV without RPBE)", "signs": "agree"}, "in_rev-vdW-DF2": {"bonded": "C to 1 Rh (×3)", "bonds_to_the_slab_Å": {"C1–Rh(s)": [2.09], "C4–Rh(s)": [2.33], "C6–Rh(s)": [2.11]}, "own_bonds_Å": {"C1–C4": 1.45, "C4–C6": 1.43, "C6–C8": 1.5}, "bader_charge_e": -0.06, "bader_charges_e": {"C1": -0.11, "C4": -0.08, "C6": -0.07, "C8": 0.02}, "work_function_eV": {"clean": 5.15, "with_it": 4.47}, "d_band_centre_of_the_bonded_atoms_when_clean_eV": -1.6, "largest_move_of_a_slab_atom_Å": 0.07, "wavenumbers_cm-1": "52 59 85 173 226 289 303 414 462 482 658 820 857 909 917 973 988 1072 1147 1201 1275 1342 1383 1396 1424 1453 2691 2912 2971 2987 3013 3033 3055", "poses_and_their_eV_above_it_on_the_structures_mesh": [["C to 1 Rh (×3)", 0.0], ["C to 1 Rh (×2); C to 2 Rh", 0.03], ["C to 1 Rh (×3)", 0.05]], "structure_Å": "C1 0.00 0.00 1.98; H2 0.75 0.80 1.94; H3 0.31 -0.87 2.57; C4 -1.38 0.40 2.12; H5 -2.07 -0.33 2.54; C6 -1.86 1.74 1.97; H7 -1.10 2.52 1.82; C8 -3.11 2.21 2.67; H9 -2.87 2.68 3.64; H10 -3.81 1.38 2.85; H11 -3.64 3.00 2.09; Rh(s) -0.23 -0.76 0.04; Rh(s) -2.31 0.97 0.06"}, "run_times": ["a search for a fragment's poses with the learned potential PET-MAD (83 atoms): 482 s on 16 vCPUs (AMD EPYC).", "relaxations with a learned potential, and not DFT (83 atoms): 36 s on one shared H100.", "rev-vdW-DF2 relaxation of a slab, 6 runs (72 to 83 atoms): 34 to 550 s each on 16 vCPUs (AMD EPYC, Intel Xeon).", "rev-vdW-DF2 single point on a slab, with a search for lower electronic states, 3 runs (72 to 83 atoms): 25 to 875 s each on 16 vCPUs (AMD EPYC, Intel Xeon).", "r²SCAN+rVV10 single point on a slab, with a search for lower electronic states, 2 runs (72 to 83 atoms): 122 to 715 s each on 16 vCPUs (AMD EPYC, Intel Xeon).", "optB88-vdW single point on a slab, with a search for lower electronic states, 2 runs (72 to 83 atoms): 38 to 91 s each on 16 vCPUs (AMD EPYC, Intel Xeon).", "RPBE single point on a slab, with a search for lower electronic states, 2 runs (72 to 83 atoms): 29 to 51 s each on 16 vCPUs (AMD EPYC).", "rev-vdW-DF2 force constants of an adsorbate by finite differences in the DFT code, 2 runs (83 atoms): 592 to 851 s each on 16 vCPUs (AMD EPYC)."]}